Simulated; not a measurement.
{"formula": "Sr6Cu2N", "space_group": "P2_1/c", "property": "electric field gradients and quadrupole couplings", "method": {"name": "r²SCAN", "program": "dft", "known_error": "In our tests on 74 crystals, 83 quadrupole couplings of various elements lay typically 10% from the measured ones, and within 25% four times in five, though small ones can be far off."}, "notes": ["The gradients are for atoms at rest. Vzz is the tensor's principal value of largest size. A coupling is the size of eQVzz/h, for the isotope's tabulated quadrupole moment Q (Stone, IAEA, INDC(NDS)-0833, 2021). A site's number counts its element's sites in the structure's order."], "caution": "Some of these results are doubtful; see the notes after them.", "structure": {"cell": {"a": 7.268, "b": 7.983, "c": 12.63, "beta": 124.07}, "sites": [["Sr", "4e", 0.1098, 0.036, 0.2323], ["Sr", "4e", 0.2151, 0.7106, 0.0601], ["Sr", "4e", 0.3552, 0.1633, 0.0585], ["Cu", "4e", 0.2908, 0.1002, 0.753], ["N", "2a", 0, 0, 0]], "relaxed_in": "r²SCAN", "starting_structure": "a guess, made by putting other elements into a known structure and scaling its cell"}, "values": {"sites": {"Sr1": {"Vzz_1e21_V_per_m2": -8.3, "asymmetry": 0.46, "isotope": "87Sr", "quadrupole_coupling_size_MHz": 61.2, "highest_NQR_line_MHz": 10.0}, "Sr2": {"Vzz_1e21_V_per_m2": -8.71, "asymmetry": 0.54, "isotope": "87Sr", "quadrupole_coupling_size_MHz": 64.2, "highest_NQR_line_MHz": 10.4}, "Sr3": {"Vzz_1e21_V_per_m2": -8.36, "asymmetry": 0.46, "isotope": "87Sr", "quadrupole_coupling_size_MHz": 61.7, "highest_NQR_line_MHz": 10.1}, "Cu": {"Vzz_1e21_V_per_m2": 2.37, "asymmetry": 0.28, "Vzz_axis": "at 16° to its shortest bond (to Sr)", "isotope": "63Cu", "quadrupole_coupling_size_MHz": 12.6, "highest_NQR_line_MHz": 6.38}, "N": {"Vzz_1e21_V_per_m2": 0.66, "asymmetry": 0.78, "isotope": "14N", "quadrupole_coupling_size_MHz": 0.324, "highest_NQR_line_MHz": 0.306}}}, "ground_state": {"method": "r²SCAN", "program": "dft", "energy_above_hull_meV_per_atom": 68, "magnetic_order": "none"}, "notes_on_the_results": {"notes": ["By Löwdin's projections, Cu's d orbitals hold 9.79 electrons, and dxy + dx²−y² − (dxz + dyz)/2 − dz² is +0.01, with z along the axis of Vzz. These counts move charge from anions to cations, so they compare only between sites with like neighbours, and to about 0.03 electron. A positive imbalance makes Vzz more positive, but uneven p orbitals, which aren't counted, often outweigh it.", "At Sr1, Sr2, Sr3 and N, a coarser mesh of k-points may change the gradient by up to a quarter, or by 0.04 × 10²¹ V/m² where it is small."]}, "run_times": {"this_property": ["r²SCAN single point with electric field gradients, 2 runs (18 atoms): 23 s (160 k-points) and 46 s (288 k-points) on 16 vCPUs (Intel Xeon).", "r²SCAN single point (18 atoms, 160 k-points): 16 s on 16 vCPUs (AMD EPYC).", "Together these used 23 vCPU-minutes."]}}